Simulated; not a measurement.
{"formula": "Na3Ni5O10", "space_group": "P-1", "property": "magnetic ordering temperature, exchange couplings and magnons", "method": {"name": "r²SCAN+U (U = 2.4 eV on Ni) fit to collinear orders' energies, with a classical Monte Carlo", "program": "The DFT code and UppASD 6.0.2", "known_error": "On oxides and fluorides with a U it was mostly too low, and came within a quarter of the measured ordering temperature for 7 of 9 in our first test but only 1 of 11 in a second, where it gave 0.1 to 2 times the measured one, and it was far too high for a ferromagnetic iodide."}, "notes": ["These values belong to the calculated collinear order, which may well not be the real one, and another order would have others.", "The couplings are from the energies of collinear orders, with the relaxed crystal held. 43 runs were made, in cells of up to 36 atoms. The k-meshes have 48 to 96 points.", "The Curie–Weiss temperature is much rougher than an ordering temperature, and can have the wrong sign where couplings compete.", "A coupling's neighbours are the number of such pairs that an atom of its first site has, on average.", "With the same couplings, quantum spins S would have mean-field and Curie–Weiss temperatures (S + 1)/S times as large as these classical ones.", "With a U the couplings and magnons may still be too strong. Classical spins order too low, which can hide that in the temperature.", "An element's sites are numbered as they come in the structure.", "The remaining notes are on the crystal's structure and ground state.", "In our tests on oxides, the gap in r²SCAN with a U missed measured ones by 0.5 eV on average, and was about as often too wide as too narrow.", "r²SCAN+U can choose the wrong magnetic order, or give one to a crystal that really has none."], "caution": "The crystal's structure or ground state is in some doubt; see the notes after the results.", "structure": {"cell": {"a": 4.853, "b": 6.358, "c": 6.946, "alpha": 110.41, "beta": 96.07, "gamma": 103.87}, "sites": [["Na", "1a", 0, 0, 0], ["Na", "2i", 0.2052, 0.3973, 0.3883], ["Ni", "1c", 0, 0.5, 0], ["Ni", "2i", 0.199, 0.9004, 0.4032], ["Ni", "2i", 0.3969, 0.2966, 0.7978], ["O", "2i", 0.081, 0.3898, 0.702], ["O", "2i", 0.0865, 0.9747, 0.6629], ["O", "2i", 0.2866, 0.8083, 0.1349], ["O", "2i", 0.2919, 0.3749, 0.0607], ["O", "2i", 0.4892, 0.2049, 0.5259]], "relaxed_in": "r²SCAN+U (U = 2.4 eV on Ni)", "starting_structure": "a calculated one from the Materials Project"}, "values": {"neel_temperature_K": null, "mean_field_temperature_K": null, "curie_weiss_temperature_K": -11, "model_keeps_the_order": null, "magnon_bandwidth_meV": null, "mean_spins_with_what_they_induce_μB": {"Ni1": 1.0, "Ni3": 1.0}, "chief_couplings": [{"pair": "Ni1–Ni3", "distance_Å": 2.8, "neighbours": 2, "spins": "opposed", "J_meV": -0.66}, {"pair": "Ni1–Ni3", "distance_Å": 2.87, "neighbours": 2, "spins": "parallel", "J_meV": -0.54}, {"pair": "Ni1–Ni3", "distance_Å": 5.67, "neighbours": 2, "spins": "parallel", "J_meV": 0.02}, {"pair": "Ni1–Ni3", "distance_Å": 5.79, "neighbours": 2, "spins": "opposed", "J_meV": -0.48}, {"pair": "Ni1–Ni3", "distance_Å": 6.33, "neighbours": 2, "spins": "parallel", "J_meV": 0.12}, {"pair": "Ni1–Ni3", "distance_Å": 6.9, "neighbours": 2, "spins": "opposed", "J_meV": 0.02}, {"pair": "Ni1–Ni3", "distance_Å": 7.48, "neighbours": 2, "spins": "parallel", "J_meV": 0.15}, {"pair": "Ni3–Ni3", "distance_Å": 2.95, "neighbours": 1, "spins": "opposed", "J_meV": -2.51}, {"pair": "Ni3–Ni3", "distance_Å": 4.85, "neighbours": 2, "spins": "opposed", "J_meV": 0.17}, {"pair": "Ni3–Ni3", "distance_Å": 4.91, "neighbours": 1, "spins": "opposed", "J_meV": 0.2}, {"pair": "Ni3–Ni3", "distance_Å": 5.0, "neighbours": 1, "spins": "parallel", "J_meV": 0.03}, {"pair": "Ni3–Ni3", "distance_Å": 5.6, "neighbours": 1, "spins": "parallel", "J_meV": 0.45}, {"pair": "Ni3–Ni3", "distance_Å": 6.3, "neighbours": 1, "spins": "opposed", "J_meV": 0.03}, {"pair": "Ni3–Ni3", "distance_Å": 6.36, "neighbours": 2, "spins": "opposed", "J_meV": 0.02}, {"pair": "Ni1–Ni1", "distance_Å": 4.85, "neighbours": 2, "spins": "opposed", "J_meV": 0.06}]}, "ground_state": {"method": "r²SCAN+U", "program": "dft", "energy_above_hull_meV_per_atom": 15, "magnetic_order": "antiferromagnetic", "kind_of_order_is_decided_in_this_method": false}, "notes_on_the_results": {"notes": ["They are fitted to E = −Σ J e·e over pairs of unit vectors, so a positive J favours parallel spins. There are 24 couplings, out to 7.5 Å, which take in those of longer bonds. Of the couplings, 9 are too small to tell from none, and taken as none. The fit has no separate term for 4 bonds within that reach, the shortest at 5.75 Å, so their couplings are either missing or taken in by others. The fit misses the energies by 0.02 meV per spin, where those energies span 3.0 meV per spin.", "All of one atom's couplings add up to: Ni1 +1.61, Ni3 +3.24 meV. In such a sum each counts as positive where it favours this order. In the model, parallel spins lie 2.7 meV per spin above this order, with the structure held.", "Cooled in UppASD, the model ends in a spiral or canted state, 0.02 meV per spin below this order. That gain is 1.5% of the cooled state's energy. In that state the Ni1–Ni3 pairs at 2.87 Å that are parallel in this order have a mean cosine of +0.42, and the Ni3–Ni3 pairs at 2.95 Å that are opposed in this order have a mean cosine of −0.84. The gain is under twice what the fit misses its own energies by, so it doesn't show which state is really lower.", "In a classical Monte Carlo (UppASD) the cooled state orders at 2.5 K, against 12 K in mean field. Since that state isn't the collinear order that was calculated, neither of its temperatures is given as a value.", "The remaining notes are on the crystal's structure and ground state.", "The magnetic order is undecided, since the lowest states are too close to rank with confidence.", "The gap depends on the order: in r²SCAN+U and on the same k-points, another state, with a net moment of 1.0 μB per formula unit, has a gap that is 0.09 eV narrower."]}, "run_times": {"this_property": ["r²SCAN+U single point, 43 runs (spin-polarised): from 13 s (18 atoms, 96 k-points) to 2.5 min (36 atoms, 60 k-points) on 16 vCPUs (Intel Xeon), summing to 44 min.", "UppASD, classical Heisenberg Monte Carlo temperature scan with the model's ground state (6 spins and 48 couplings per cell, supercells of some thousands of spins): 45 s on 16 vCPUs (AMD EPYC).", "Together these used 12 vCPU-hours."]}}